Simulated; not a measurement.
{"formula": "Zn4P6N12S", "space_group": "I-43m", "property": "pair of antisites", "of": {"defect": "N and S on each other's sites", "charge": 0}, "method": {"name": "r²SCAN supercell, relaxed in a fixed cell", "program": "dft", "known_error": "It wasn't checked against measurement; in our tests larger cells changed it by up to 0.52 eV, and may change it by more where the two atoms aren't neighbours or leave their sites."}, "notes": ["Two nearby atoms of unlike elements, from among N and S, were exchanged in a supercell of 92 atoms that repeats every 11.6 Å, and all atoms were relaxed in the fixed cell.", "Only the neutral defect was calculated, though in a crystal with a gap a charged one may cost less.", "The remaining notes are on the crystal's structure and ground state.", "The gap in r²SCAN is typically 20 to 30% too narrow, by our tests."], "structure": {"cell": {"a": 8.176}, "sites": [["Zn", "8c", 0.1658, 0.1658, 0.1658], ["P", "12d", 0.25, 0.5, 0], ["N", "24g", 0.1401, 0.1401, 0.41], ["S", "2a", 0, 0, 0]], "relaxed_in": "r²SCAN", "starting_structure": "a calculated one from the Materials Project"}, "values": {"energy_to_exchange_two_nearby_atoms_eV": 4.97}, "ground_state": {"method": "r²SCAN", "program": "dft", "energy_above_hull_meV_per_atom": 0, "magnetic_order": "none"}, "notes_on_the_results": {"notes": ["The cheapest pair is N–S (3.72 Å), whose exchange takes 4.97 eV.", "The mean distance to the atoms that were nearest to each site goes from 1.63 to 2.05 Å with S on N's site (2 P) and from 2.35 to 1.99 Å with N on S's site (4 Zn). The distances that shorten by 0.4 Å or more, to under 3.6 Å, are 1 N–Zn from 2.35 to 1.93 Å, 2 Zn–Zn from 3.83 to 3.06 Å and 4 Zn–Zn from 3.83 to 3.34 Å. One Zn atom moves by 0.7 Å.", "The crystal's gap in r²SCAN is 4.79 eV, and the swap leaves 2.0 empty states in it, about 4.4 eV above the valence band.", "A learned potential (PET-OMat) gave DFT its first guesses, and found no other low minimum by pushing the atoms around this pair, leaving aside any in which it goes back. Also relaxed: N–S (4.23 Å), 0.45 eV higher. The relaxation kept any symmetry that the pair has, which may be all that stops its atoms from going back."]}, "run_times": {"this_property": ["The learned potential PET-OMat, relaxations of a supercell with an antisite pair (92 atoms, 2 defect positions): 50 s on 16 vCPUs (Intel Xeon).", "r²SCAN relaxation in a fixed cell, 3 runs (92 atoms, 2×2×2 k-mesh): from 23 s (6 steps) to 32 s (5 steps) on 16 vCPUs (AMD EPYC), summing to 87 s.", "r²SCAN single point, 5 runs (92 atoms): from 26 s to 31 s (both of those: 2×2×2 k-mesh, spin-polarised) on 16 vCPUs (AMD EPYC), summing to 2.4 min.", "r²SCAN single point, 2 runs (23 atoms): 10 s (32 k-points) and 12 s (4×4×4 k-mesh) on 4 vCPUs (AMD EPYC).", "Together these used 76 vCPU-minutes.", "Its runs, timed or not, include those on the perfect crystal."]}}